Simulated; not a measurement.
{"formula": "Eu3(BH4)3(BO3)", "space_group": "Cmc2_1", "property": "electric field gradients and quadrupole couplings", "method": {"name": "r²SCAN", "program": "dft", "known_error": "In our tests on 74 crystals, none a known magnet or with a U, 83 quadrupole couplings lay typically 10% from the measured ones, but small ones can be far off, and in four salts with nearly degenerate d orbitals Fe's Mössbauer splittings were mostly 1.6 to 3 times too large."}, "notes": ["The gradients are for atoms at rest. Vzz is the tensor's principal value of largest size. A coupling is the size of eQVzz/h, for the isotope's tabulated quadrupole moment Q (Stone, IAEA, INDC(NDS)-0833, 2021). A site's number counts its element's sites in the structure's order.", "Spin–orbit coupling is left out, which can move the gradients at and beside Eu. In our tests it moved some heavy elements' by next to nothing, and Bi's in Bi₂Se₃ by over half.", "We haven't compared a gradient at Eu with measurement, so the known error doesn't cover it.", "The gradients are those of the magnetic state, whose order, uneven filling of the orbitals or slight distortion can give a site a gradient or an asymmetry that the structure's symmetry forbids. Where it makes a site's atoms differ, the largest is given. An NQR line leaves out the hyperfine field of that order, which would split it.", "Our tests had no ²H. Where water or a CH₃, NH₃ or NH₄ group turns, a measured coupling is an average, and can be far smaller.", "The remaining notes are on the crystal's structure and ground state.", "r²SCAN can make the volume of a compound of divalent Eu 5% too small.", "r²SCAN puts europium's filled 4f states too high, so the real gap may be much wider than r²SCAN's.", "r²SCAN can choose the wrong magnetic order, or give one to a crystal that really has none."], "caution": "Some of these results are doubtful; see the notes after them.", "values": {"sites": {"Eu1": {"Vzz_1e21_V_per_m2": -27.8, "asymmetry": 0.64, "isotope": "151Eu", "quadrupole_coupling_size_MHz": 608, "highest_NQR_line_MHz": 171}, "Eu2": {"Vzz_1e21_V_per_m2": -25.7, "asymmetry": 0.34, "isotope": "151Eu", "quadrupole_coupling_size_MHz": 561, "highest_NQR_line_MHz": 165}, "H1": {"Vzz_1e21_V_per_m2": 1.68, "asymmetry": 0.2, "isotope": "2H", "quadrupole_coupling_size_MHz": 0.116, "highest_NQR_line_MHz": 0.093}, "H2": {"Vzz_1e21_V_per_m2": 1.78, "asymmetry": 0.05, "isotope": "2H", "quadrupole_coupling_size_MHz": 0.123, "highest_NQR_line_MHz": 0.094}, "H3": {"Vzz_1e21_V_per_m2": 1.77, "asymmetry": 0.09, "isotope": "2H", "quadrupole_coupling_size_MHz": 0.122, "highest_NQR_line_MHz": 0.095}, "H4": {"Vzz_1e21_V_per_m2": 1.8, "asymmetry": 0.1, "isotope": "2H", "quadrupole_coupling_size_MHz": 0.125, "highest_NQR_line_MHz": 0.097}, "H5": {"Vzz_1e21_V_per_m2": 1.73, "asymmetry": 0.05, "isotope": "2H", "quadrupole_coupling_size_MHz": 0.12, "highest_NQR_line_MHz": 0.091}, "H6": {"Vzz_1e21_V_per_m2": 1.72, "asymmetry": 0.19, "isotope": "2H", "quadrupole_coupling_size_MHz": 0.119, "highest_NQR_line_MHz": 0.095}, "H7": {"Vzz_1e21_V_per_m2": 1.77, "asymmetry": 0.1, "isotope": "2H", "quadrupole_coupling_size_MHz": 0.122, "highest_NQR_line_MHz": 0.095}, "B1": {"Vzz_1e21_V_per_m2": 2.6, "asymmetry": 0.01, "Vzz_axis": "at 87° to its shortest bond (to O)", "isotope": "11B", "quadrupole_coupling_size_MHz": 2.55, "highest_NQR_line_MHz": 1.28}, "B2": {"Vzz_1e21_V_per_m2": 0.25, "asymmetry": 0.83, "Vzz_axis": "towards a neighbouring H", "isotope": "11B", "quadrupole_coupling_size_MHz": 0.249, "highest_NQR_line_MHz": 0.138}, "B3": {"Vzz_1e21_V_per_m2": 0.185, "asymmetry": 0.48, "Vzz_axis": "at 77° to the line to its nearest atom, an H", "isotope": "11B", "quadrupole_coupling_size_MHz": 0.181, "highest_NQR_line_MHz": 0.094}, "O1": {"Vzz_1e21_V_per_m2": -5.54, "asymmetry": 0.64, "isotope": "17O", "quadrupole_coupling_size_MHz": 3.43, "highest_NQR_line_MHz": 0.963}, "O2": {"Vzz_1e21_V_per_m2": -5.38, "asymmetry": 0.66, "isotope": "17O", "quadrupole_coupling_size_MHz": 3.33, "highest_NQR_line_MHz": 0.931}}}, "structure": {"cell": {"a": 9.239, "b": 8.352, "c": 12.326}, "sites": [["Eu", "4a", 0, 0.0598, 0], ["Eu", "8b", 0.2356, 0.2233, 0.2647], ["H", "4a", 0, 0.3622, 0.7916], ["H", "4a", 0, 0.4064, 0.3271], ["H", "8b", 0.1061, 0.4856, 0.1942], ["H", "8b", 0.1255, 0.2361, 0.4539], ["H", "8b", 0.1637, 0.3232, 0.9746], ["H", "8b", 0.1913, 0.128, 0.5891], ["H", "8b", 0.2413, 0.3567, 0.5592], ["B", "4a", 0, 0.0048, 0.2745], ["B", "4a", 0, 0.4978, 0.7522], ["B", "8b", 0.2251, 0.2247, 0.5184], ["O", "4a", 0, 0.1185, 0.1933], ["O", "8b", 0.129, 0.0421, 0.8208]], "relaxed_in": "r²SCAN", "starting_structure": "a guess, made by putting other elements into another crystal's structure, and relaxing or resizing it with learned potentials"}, "ground_state": {"method": "r²SCAN", "program": "dft", "energy_above_hull_meV_per_atom": 0, "magnetic_order": "ferromagnetic"}, "notes_on_the_results": {"notes": ["By Löwdin's projections, B1's p orbital along the axis of Vzz holds 0.57 electrons, and the two across it 0.65 each on average; B2's p orbital along the axis of Vzz holds 0.89 electrons, and the two across it 0.93 each on average; B3's p orbital along the axis of Vzz holds 0.91 electrons, and the two across it 0.92 each on average. These counts move charge from anions to cations, so they compare only between sites with like neighbours, and to about 0.03 electron. In our tests an imbalance of under 0.2 electron followed the gradient poorly.", "Where the asymmetry is near 1, Vzz's sign and axis say little."]}, "run_times": {"this_property": ["r²SCAN single point with electric field gradients (44 atoms, 96 k-points, spin-polarised): 1.7 min on 16 vCPUs (Intel Xeon).", "r²SCAN single point (44 atoms, 96 k-points, spin-polarised): 98 s on 16 vCPUs (Intel Xeon).", "Together these used 54 vCPU-minutes."]}}